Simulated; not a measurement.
{"formula": "CaSb2O(PO4)2", "space_group": "Pnma", "property": "orbital make-up of the electronic states", "method": {"name": "r²SCAN, with Löwdin's projections of the states", "program": "our DFT code", "known_error": "In our tests on 61 crystals, our DFT code and VASP agreed within 0.05 eV on a centre and 1 point on a share nine times in ten, but another choice of orbitals often changes a share by 10 to 60% of itself, and typically moves a centre by 0.1 eV, or by 0.3 for an early metal's d and 0.7 for a metal's p."}, "notes": ["Our DFT code projects the states on free atoms' orbitals, made orthogonal by Löwdin's method, and our own script averages over energy, so counts and shares are approximate.", "A shell's centre is the mean energy of the middle 80% of its filled states, over all its element's atoms, and its marks are the means around their 10% and 90% points. Its count includes its share of the bonds, so a formally empty shell has one too.", "What a shell has below the lowest energy that is counted, as in the 2s bands of N, O and F, is left out, so its count can be short.", "Energies are from the valence-band top, and states are counted down to −12 eV, or −17 for Sb 5s. A shell may have gaps between its marks, so its centre is a mean and needn't be a level. Weight in a distant band can pull a mark far out, and the centre too.", "The shares of the highest filled and the lowest empty state are means over any states that are degenerate with them. Those within 0.3 eV can differ, since a flatter band nearby can outweigh that state.", "The rest of the states lies in shells that aren't named, such as most elements' outer s, or in no orbital, as between the atoms. Most metals' empty p shells aren't projected on, so their neighbours' counts and shares take in part of that weight.", "The empty d shell of Ca is projected on for the shares, and not for the counts.", "The d shell of Ca is wide enough to take in part of the neighbours' states, so its weight in the filled states can be too high.", "These states are calculated without spin–orbit coupling, which would split Sb 5p.", "The remaining notes are on the crystal's structure and ground state.", "The gap in r²SCAN is typically 20 to 30% too narrow, by our tests."], "values": {"filled_shells": {"Sb 5s": {"electrons_per_atom": 1.8, "centre_eV": -6.32, "lower_mark_eV": -10.3, "upper_mark_eV": -0.3}, "Sb 5p": {"electrons_per_atom": 1.3, "centre_eV": -5.11, "lower_mark_eV": -8.0, "upper_mark_eV": -1.7}, "P 3p": {"electrons_per_atom": 1.0, "centre_eV": -6.06, "lower_mark_eV": -7.5, "upper_mark_eV": -3.6}, "O 2p": {"electrons_per_atom": 5.1, "centre_eV": -3.92, "lower_mark_eV": -7.5, "upper_mark_eV": -1.5}}, "shares_within_0.3_eV_of_the_valence_band_top_percent": {"O 2p": 63, "Sb 5s": 26, "Sb 5p": 6, "P 3p": 1, "the rest": 3}, "shares_within_0.3_eV_of_the_conduction_band_bottom_percent": {"Sb 5p": 71, "O 2p": 15, "Ca 3d": 2, "P 3p": 1, "the rest": 11}, "shares_of_the_highest_filled_state_percent": {"O 2p": 71, "Sb 5s": 26, "P 3p": 1, "the rest": 2}, "shares_of_the_lowest_empty_state_percent": {"Sb 5p": 72, "O 2p": 13, "Ca 3d": 2, "P 3p": 1, "Sb 5s": 1, "the rest": 11}}, "structure": {"cell": {"a": 15.725, "b": 6.927, "c": 6.984}, "sites": [["Ca", "4c", 0.2196, 0.25, 0.0825], ["Sb", "4a", 0, 0, 0], ["Sb", "4c", 0.1156, 0.25, 0.6], ["P", "4c", 0.3073, 0.25, 0.5822], ["P", "4c", 0.4188, 0.25, 0.099], ["O", "4c", 0.0785, 0.25, 0.8785], ["O", "4c", 0.2401, 0.25, 0.7482], ["O", "4c", 0.2548, 0.25, 0.3997], ["O", "4c", 0.4704, 0.25, 0.9153], ["O", "4c", 0.4825, 0.25, 0.2752], ["O", "8d", 0.1387, 0.5639, 0.099], ["O", "8d", 0.1397, 0.5731, 0.6152]], "relaxed_in": "r²SCAN", "starting_structure": "a calculated one from the Materials Project"}, "ground_state": {"method": "r²SCAN", "program": "our DFT code", "energy_above_hull_meV_per_atom": 105, "magnetic_order": "none"}, "run_times": {"this_property": ["Our DFT code, r²SCAN single point with density of states, 2 runs (56 atoms, 48 k-points, 256-point k-mesh for the density of states): 3.8 to 5.2 min each on 16 vCPUs (Intel Xeon).", "Of these, the runs added for the analysis of the shells (methods run: r²SCAN) used 61 vCPU-minutes.", "Of these, the runs added for the analysis of the band edges (methods run: r²SCAN) used 83 vCPU-minutes.", "A calculation may also rest on runs that weren't added for it."]}}